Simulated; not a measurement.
{"formula": "Cu2Al2Te3Se", "space_group": "C2", "property": "spin–orbit splittings at the band edges", "method": {"name": "r²SCAN with spin–orbit coupling", "program": "dft", "known_error": "In our tests on 11 semiconductors with no atom heavier than tellurium, r²SCAN's split-off energies were typically 5% under the measured ones (in Carrier and Wei, arXiv:cond-mat/0403409), while its gaps are usually too narrow, and its spin splittings have had only one test against measurement (Sakano et al., arXiv:1205.3005)."}, "notes": ["The bands, and so the gap, were made self-consistent with spin–orbit coupling, with no atom moved.", "Coordinates of k are in the reciprocal axes of the conventional cell.", "The remaining notes are on the crystal's structure and ground state.", "r²SCAN+rVV10 puts Cu's and Ag's filled d levels too high, so such a compound's gap is typically 0.6 to 1.1 eV too narrow, and can close.", "With spin–orbit coupling a gap in r²SCAN+rVV10 is usually too narrow, so it needn't be nearer the real one than the gap without."], "values": {"r²SCAN_gap_without_the_coupling_eV": 1.45, "r²SCAN_gap_with_the_coupling_eV": 1.35, "valence_top_at": "near k = (0.01, 0, −0.01)", "conduction_bottom_at": "near k = (0.01, 0, −0.01)", "valence_split_off_energy_eV": 0.39, "valence_spin_splitting_meV": 2, "valence_spin_splitting_coefficient_α_eV_Å": 0.22, "conduction_spin_splitting_meV": 2, "conduction_spin_splitting_coefficient_α_eV_Å": 0.19}, "structure": {"cell": {"a": 13.075, "b": 5.901, "c": 5.909, "beta": 116.36}, "sites": [["Cu", "4c", 0.1196, 0, 0.8573], ["Al", "4c", 0.1203, 0.4739, 0.3826], ["Te", "2a", 0, 0.7419, 0], ["Te", "4c", 0.2497, 0.7356, 0.7592], ["Se", "2b", 0, 0.2355, 0.5]], "relaxed_in": "r²SCAN+rVV10", "starting_structure": "a calculated one from the Open Quantum Materials Database"}, "ground_state": {"method": "r²SCAN+rVV10", "program": "dft", "energy_above_hull_meV_per_atom": 13, "magnetic_order": "none"}, "notes_on_the_results": {"notes": ["Without the coupling, the valence edge at Γ has three levels within 129 meV. With it, the second pair of levels there lies 81 meV lower than the first, and the third 438 meV lower. That fits one threefold level which the crystal field has split, with a split-off energy of 387 meV, though the levels' orbitals weren't examined.", "Without the coupling, the conduction edge isn't a threefold level that lies clear of the other bands, so it gets no split-off energy.", "Spins at the valence edge: the band's two branches lie 1.9 meV apart. The edge lies 0.006 Å⁻¹ from Γ, where time reversal makes them meet, and under 1 meV higher than the band there. Near Γ they part by 2αk, with a linear coefficient α of 0.22 eV Å roughly along [1 0 3] and 0.07 across it. The spins mix Rashba's pattern with a radial one. Their component along any one axis makes up at most 88% of their squared length, with each direction of k weighted by its splitting squared. By the same measure, Rashba's pattern makes up 46%.", "Spins at the conduction edge: the band's two branches lie 1.9 meV apart. The edge lies 0.005 Å⁻¹ from Γ, where time reversal makes them meet, and under 1 meV lower than the band there. Near Γ they part by 2αk, with a linear coefficient α of 0.19 eV Å roughly along [1 0 2], 0.11 roughly along [1 0 −2], and next to nothing at right angles to both. The spins circle round the point at right angles to k, in Rashba's pattern. Their component along any one axis makes up at most 73% of their squared length, with each direction of k weighted by its splitting squared. By the same measure, Rashba's pattern makes up 91%."]}, "run_times": {"this_property": ["r²SCAN single point, 2 runs (8 atoms): 9 s (48 k-points) and 24 s (200 k-points) on 4 vCPUs (AMD EPYC).", "r²SCAN single point with band energies, 2 runs (8 atoms, 48 k-points): 15 s (bands at 20 k-points) and 35 s (bands at 106 k-points) on 4 vCPUs (AMD EPYC).", "r²SCAN+SOC single point with band energies (8 atoms, 48 k-points, with a search for the band edges over many further k-points): 79 s on 16 vCPUs (AMD EPYC).", "Together these used 27 vCPU-minutes."]}}